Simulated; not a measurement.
{"material": "P-31c Ti₃O(10-10) on I4/mcm Mo₅Ge₃(100)", "family": "joints between two conductors", "design": {"substrate": "Mo5Ge3", "film": "Ti3O", "fit": 1}, "method": "One abrupt interface between two stoichiometric slabs in vacuum, at 0 K, with the film strained to the substrate. Indices are on the axes of each space group's standard setting. Each crystal was relaxed beforehand in r²SCAN+rVV10 in VASP. The learned potential PET-MAD ranked its faces and endings, and with D3 chose the arrangement, and but for magnetic metals and some other magnets set the film's thinning and inner displacements and each slab's far face, which DFT holds as they are. r²SCAN+rVV10 in our DFT code (PAW, 480 eV, dipole correction) relaxed up to 6 Å on each side of the interface, and the same atoms of each slab alone, for up to three pairs of endings. The values are those of the pair with the highest work of separation less the cost of its two cuts, which is the potential's less what the bare slabs gain in DFT.", "check_against_measurements": {"summary": "The works were compared with published values for 30 pairs. The 6 pairs of solid elements, whose values rest on estimated surface energies, were 0.27 J/m² off (root mean square), but the 24 of a metal on a carbide, nitride or boride, mostly measured as liquid drops and then raised by 28% (the median by which the solid metals' calculated surface energies exceed their liquids' measured surface tensions), were 1.3 J/m² too high on average, and their differences hardly beat predicting none (1.15 against 1.26 J/m²). The work functions of 41 faces, nearly all of elements, were 0.31 eV off, and 0.11 eV too low on average. Works between other compounds, and the distance, are unchecked. About a fifth of the library was added after this comparison: most of its magnets, ordered alloys and semimetals, every crystal of over 24 atoms, and those with Pr, Nd or a noble gas.", "properties": {"work of separation": {"bar": "missed, with an error in a change of 1.18 J/m², against a bar of 0.45 and 1.44 for predicting no change", "least_change_taken_as_resolved": "1.45 J/m²"}, "contact potential": {"bar": "missed, with an error in a change of 0.41 eV, against a bar of 0.30 and 0.82 for predicting no change", "least_change_taken_as_resolved": "0.45 eV"}}}, "warnings": ["Nothing tests how far the two crystals would react in time, or whether this interface could be grown. Other faces, endings or oxygen contents can give very different values."], "caution": "Some of these results are doubtful; see the notes after them.", "substrate": {"formula": "Mo5Ge3", "space_group": "I4/mcm", "lattice_lengths_A": [9.832, 9.832, 4.953], "face": "(100)", "cells_in_the_ending": 1, "outer_planes_before_relaxing": "Mo₂, Ge₂ at 1.0 Å, Mo₂ at 1.9 Å, Mo₂Ge₂ at 2.7 Å", "on_the_relaxed_bare_face": "each element's outermost atom lies at a depth of 0.0 Å for Mo and 0.4 Å for Ge", "bare_work_function_eV": 4.13}, "film": {"formula": "Ti3O", "space_group": "P-31c", "lattice_lengths_A": [5.127, 5.127, 9.462], "face": "(10-10)", "cells_in_the_ending": 1, "outer_planes_before_relaxing": "Ti₄O, Ti₄O₂ at 1.5 Å, Ti₄O at 3.0 Å", "on_the_relaxed_bare_face": "each element's outermost atom lies at a depth of 0.0 Å for O and 0.0 Å for Ti", "note": "The lattice lengths are the unstrained crystal's, and the bare levels the strained film's.", "bare_work_function_eV": 3.25}, "fit": "1 cell of Ti₃O(10-10) on 1 of Mo₅Ge₃(100), with [1-210] along [001], in 48.7 Å² and 96 atoms; the film is strained by +3.9% and −3.4% in the plane and +0.3% along its normal", "values": {"work_of_separation_J_per_m2": 3.44, "shortest_distance_across_A": 2.53, "contact_potential_eV": -0.88}, "standard_errors": {}, "definitions": {"work_of_separation_J_per_m2": "The energy to part the interface into two relaxed slabs, with the film still strained.", "shortest_distance_across_A": "The shortest distance between an atom of the substrate and one of the film.", "contact_potential_eV": "The film's work function less the substrate's, on the bare faces that join."}, "search": ["the learned potential PET-MAD, with D3's dispersion, relaxed 32 placings, and has a work of separation of 3.78 J/m² for this one", "Mo₅Ge₃ ends, before relaxing and in one cell of its face, in Mo₂, Ge₂ at 1.0 Å, Mo₂ at 1.9 Å, Mo₂Ge₂ at 2.7 Å", "Ti₃O ends, before relaxing and in one cell of its face, in Ti₄O, Ti₄O₂ at 1.5 Å, Ti₄O at 3.0 Å"], "other_endings": [], "bonding": "shortest distance across 2.53 Å (Ti–Ge, the film's atom first); contacts within 1.17 times their covalent radii and 0.7 Å of both atoms' shortest: Ti–Ge 8.2 per nm² at 2.53–2.83 Å, Ti–Mo 24.6 per nm² at 2.60–3.16 Å", "structure": {"cell_A": [[4.953, 0.0, 0.0], [0.0, 9.832, 0.0], [0.0, 0.0, 40.96]], "symbols": "Mo Mo Ge Ge Mo Mo Mo Mo Ge Ge Mo Mo Ge Ge Mo Mo Mo Mo Ge Ge Mo Mo Mo Mo Ge Ge Mo Mo Ge Ge Mo Mo Mo Mo Ge Ge Mo Mo Mo Mo Ge Ge Mo Mo Ge Ge Mo Mo Ti Ti O Ti Ti Ti Ti O O Ti Ti Ti Ti O Ti Ti Ti Ti O Ti Ti Ti Ti O O Ti Ti Ti Ti O Ti Ti Ti Ti O Ti Ti Ti Ti O O Ti Ti Ti Ti O Ti Ti", "substrate_atoms": 48, "positions_from_the_learned_potential_A": [[2.48, 4.23, 6.67], [0.0, 5.6, 6.67], [0.01, 3.06, 7.17], [2.48, 6.77, 7.17], [0.0, 7.55, 8.29], [2.48, 2.28, 8.29], [3.72, 4.92, 8.95], [1.24, 4.92, 8.95], [3.72, 0.0, 8.75], [1.24, 0.0, 8.75], [4.95, 2.25, 9.67], [2.48, 7.58, 9.67], [0.0, 6.58, 10.63], [2.48, 3.25, 10.63], [0.0, 9.13, 11.15], [2.47, 0.7, 11.15], [2.48, 5.68, 11.61], [4.95, 4.15, 11.61], [2.48, 8.18, 12.2], [0.0, 1.65, 12.2], [2.48, 2.66, 13.09], [4.95, 7.17, 13.09], [1.24, 0.0, 13.85], [3.71, 0.0, 13.85], [1.24, 4.92, 13.85], [3.71, 4.92, 13.85], [2.48, 7.17, 14.61], [0.0, 2.66, 14.61], [2.48, 1.65, 15.5], [4.95, 8.18, 15.5], [2.48, 4.16, 16.1], [4.95, 5.67, 16.1], [0.05, 0.71, 16.57], [2.42, 9.13, 16.57], [4.94, 3.23, 17.08], [2.48, 6.6, 17.08], [0.03, 7.64, 18.01], [2.44, 2.19, 18.01], [3.71, 4.91, 18.69], [1.23, 4.92, 18.73], [3.71, 9.83, 18.82], [1.23, 9.83, 20.02], [0.01, 2.19, 19.42], [2.45, 7.64, 19.42], [4.93, 6.83, 20.42], [2.49, 3.01, 20.42], [2.49, 5.74, 21.16], [4.92, 4.09, 21.15], [0.19, 1.2, 34.29], [2.22, 8.62, 34.29], [3.68, 4.91, 34.28], [2.17, 3.69, 34.26], [0.24, 6.13, 34.26], [4.58, 3.56, 32.97], [2.78, 6.26, 32.97], [1.21, 9.83, 32.97], [1.2, 4.91, 32.91], [2.83, 1.31, 32.85], [4.54, 8.51, 32.84], [0.36, 1.29, 31.44], [2.05, 8.53, 31.44], [3.68, 9.83, 31.38], [2.06, 3.64, 31.4], [0.35, 6.19, 31.4], [2.85, 1.3, 29.94], [4.52, 8.53, 29.94], [1.21, 4.92, 29.95], [4.53, 3.59, 29.91], [2.84, 6.25, 29.91], [2.05, 3.6, 28.5], [0.36, 6.23, 28.5], [3.68, 0.0, 28.48], [3.69, 4.92, 28.47], [0.36, 1.31, 28.44], [2.06, 8.52, 28.44], [2.84, 1.29, 26.99], [4.53, 8.54, 26.99], [1.21, 0.0, 26.97], [4.51, 3.59, 27.03], [2.86, 6.24, 27.03], [0.37, 1.25, 25.45], [2.05, 8.57, 25.45], [3.69, 4.91, 25.61], [2.05, 3.57, 25.6], [0.37, 6.25, 25.6], [4.54, 3.56, 24.14], [2.83, 6.26, 24.14], [1.21, 9.83, 23.81], [1.21, 4.91, 24.23], [2.78, 1.29, 23.93], [4.59, 8.53, 23.93], [0.2, 1.31, 22.32], [2.21, 8.51, 22.33], [3.68, 9.83, 22.63], [2.15, 3.74, 22.8], [0.27, 6.07, 22.79]], "relaxed_positions_A": [[2.48, 4.23, 6.67], [0.0, 5.6, 6.67], [0.01, 3.06, 7.17], [2.48, 6.77, 7.17], [0.0, 7.55, 8.29], [2.48, 2.28, 8.29], [3.72, 4.92, 8.95], [1.24, 4.92, 8.95], [3.72, 0.0, 8.75], [1.24, 0.0, 8.75], [4.95, 2.25, 9.67], [2.48, 7.58, 9.67], [0.0, 6.58, 10.63], [2.48, 3.25, 10.63], [0.0, 9.13, 11.15], [2.47, 0.7, 11.15], [2.48, 5.68, 11.61], [4.95, 4.15, 11.61], [2.48, 8.18, 12.2], [0.0, 1.65, 12.2], [2.48, 2.66, 13.09], [4.95, 7.17, 13.09], [1.24, 0.0, 13.85], [3.71, 0.0, 13.85], [1.24, 4.92, 13.85], [3.71, 4.92, 13.85], [2.48, 7.17, 14.61], [0.0, 2.66, 14.61], [2.48, 1.65, 15.5], [4.95, 8.18, 15.5], [2.46, 4.12, 16.09], [4.96, 5.72, 16.09], [0.03, 0.71, 16.56], [2.45, 9.12, 16.56], [4.94, 3.26, 17.08], [2.49, 6.57, 17.08], [0.03, 7.64, 18.01], [2.45, 2.19, 18.01], [3.71, 4.92, 18.72], [1.23, 4.92, 18.73], [3.71, 9.83, 18.85], [1.23, 9.83, 20.06], [0.04, 2.2, 19.4], [2.43, 7.63, 19.4], [4.95, 6.73, 20.41], [2.47, 3.1, 20.4], [2.5, 5.83, 21.15], [4.92, 4.0, 21.15], [0.21, 1.2, 34.38], [2.23, 8.62, 34.38], [3.69, 4.91, 34.37], [2.19, 3.69, 34.35], [0.25, 6.13, 34.35], [4.59, 3.56, 33.05], [2.79, 6.25, 33.06], [1.22, 9.82, 33.06], [1.22, 4.91, 32.99], [2.84, 1.3, 32.94], [4.55, 8.5, 32.93], [0.37, 1.29, 31.53], [2.06, 8.53, 31.53], [3.7, 9.82, 31.47], [2.07, 3.63, 31.49], [0.36, 6.18, 31.49], [2.86, 1.29, 30.03], [4.53, 8.53, 30.03], [1.22, 4.91, 30.04], [4.54, 3.58, 30.0], [2.85, 6.24, 30.0], [2.07, 3.6, 28.59], [0.37, 6.22, 28.59], [3.7, -0.0, 28.57], [3.7, 4.91, 28.55], [0.37, 1.3, 28.53], [2.07, 8.52, 28.53], [2.85, 1.3, 27.09], [4.55, 8.52, 27.09], [1.22, -0.01, 27.04], [4.53, 3.59, 27.1], [2.86, 6.24, 27.1], [0.36, 1.24, 25.54], [2.08, 8.59, 25.54], [3.7, 4.91, 25.69], [2.07, 3.56, 25.64], [0.37, 6.26, 25.64], [4.58, 3.57, 24.24], [2.82, 6.25, 24.24], [1.22, 9.83, 23.93], [1.22, 4.91, 24.27], [2.78, 1.34, 23.96], [4.61, 8.49, 23.96], [0.25, 1.27, 22.4], [2.19, 8.55, 22.4], [3.7, 9.83, 22.71], [2.24, 3.85, 22.81], [0.21, 5.98, 22.81]], "largest_force_eV_per_A": 0.038}, "notes_on_the_results": {"warnings": ["The joined cell has rearranged, moving an atom of Ge in Mo₅Ge₃ by 1.3 Å, and another search could end elsewhere.", "The crystals have begun to react or mix, and the values include that. These atoms have lost at least half of their shortest bonds to their own crystal, and are bonded to the other: 1 Ge of Mo₅Ge₃ (from Mo to Ti)."]}, "run_times": ["structure search with the learned potential PET-MAD and D3 (96 atoms): 296 s on 16 vCPUs (AMD EPYC).", "r²SCAN+rVV10 relaxation of a slab in our DFT code, 3 runs (48 to 96 atoms): 91 to 402 s each on 16 vCPUs (AMD EPYC).", "r²SCAN+rVV10 single point of a slab in our DFT code, 3 runs (48 to 96 atoms): 73 to 251 s each on 16 vCPUs (AMD EPYC, Intel Xeon)."]}